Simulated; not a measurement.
{"formula": "La2CoHfO6", "space_group": "P2_1/c", "property": "altermagnetism and spin splitting", "method": {"name": "r²SCAN+U (U = 2.3 eV on Co)", "program": "dft", "known_error": "Its classing of a given order agreed with a second analysis for all 137 antiferromagnets in our tests, so it is as sure as the calculated order and structure."}, "notes": ["The values leave out spin–orbit coupling.", "The remaining notes are on the crystal's structure and ground state.", "In our tests on oxides, the gap in r²SCAN with a U missed measured ones by 0.5 eV on average, and was about as often too wide as too narrow.", "r²SCAN+U can choose the wrong magnetic order, or give one to a crystal that really has none."], "structure": {"cell": {"a": 5.658, "b": 5.8, "c": 9.842, "beta": 124.79}, "sites": [["La", "4e", 0.2364, 0.0479, 0.7486], ["Co", "2a", 0, 0, 0], ["Hf", "2d", 0.5, 0, 0.5], ["O", "4e", 0.1566, 0.2007, 0.4506], ["O", "4e", 0.2464, 0.7085, 0.4456], ["O", "4e", 0.3518, 0.0332, 0.2535]], "relaxed_in": "r²SCAN+U (U = 2.3 eV on Co)", "starting_structure": "a calculated one from the Alexandria database"}, "values": {"is_altermagnet": false, "largest_spin_moment_within_a_sphere_μB": 2.63, "best_other_order_less_best_altermagnet_meV_per_magnetic_atom": -2.4}, "ground_state": {"method": "r²SCAN+U", "program": "dft", "energy_above_hull_meV_per_atom": 2, "magnetic_order": "antiferromagnetic"}, "notes_on_the_results": {"notes": ["In the calculated order, spins are opposed in all of the Co–Co pairs at 5.66 Å and in all at 5.71 Å. The real crystal's pattern can be another.", "It isn't an altermagnet, since a translation takes one spin's atoms to the other's, which makes the two spins' bands the same at every k-point. Of the orders that were searched, the best altermagnet lies 2.4 meV per Co higher. That compares the best order of each sort on the structure and k-points of the search's rougher runs, and so leaves out what each gains by relaxing."]}}